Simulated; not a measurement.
{"formula": "BaRh2(SeO3)4", "space_group": "P2/c", "property": "band gap", "method": {"name": "HSE06, without phonons or spin–orbit coupling, but for the values that name the coupling", "program": "dft", "known_error": "In our tests on 13 compounds of Ru, Rh or Os without moments, to which it gave under 2.3 eV, HSE06's gap was always wider than the measured one, by 0.35 eV on average."}, "notes": ["If this gap lies between the filled and the empty d levels of Rh, excitations within that shell can absorb light far below it."], "values": {"band_gap_eV": 3.4, "gap_type": "direct", "valence_top_at": "Γ", "conduction_bottom_at": "Γ", "least_direct_gap_eV": 3.4, "band_gap_with_spin_orbit_eV": 3.39}, "structure": {"cell": {"a": 9.979, "b": 5.252, "c": 13.927, "beta": 130.86}, "sites": [["Ba", "2e", 0, 0.4181, 0.25], ["Rh", "2a", 0, 0, 0], ["Rh", "2b", 0.5, 0.5, 0], ["Se", "4g", 0.2493, 0.496, 0.0924], ["Se", "4g", 0.3537, 0.0139, 0.8215], ["O", "4g", 0.081, 0.3161, 0.9624], ["O", "4g", 0.1463, 0.0818, 0.187], ["O", "4g", 0.1886, 0.2109, 0.5208], ["O", "4g", 0.2939, 0.2922, 0.8497], ["O", "4g", 0.3508, 0.1816, 0.4188], ["O", "4g", 0.4301, 0.4403, 0.1072]], "relaxed_in": "r²SCAN", "starting_structure": "a guess, made by putting other elements into another crystal's structure, and relaxing or resizing it with learned potentials"}, "ground_state": {"method": "r²SCAN", "program": "dft", "energy_above_hull_meV_per_atom": 0, "band_gap_eV": 1.91, "magnetic_order": "none"}, "notes_on_the_results": {"notes": ["The gap with spin–orbit coupling is HSE06's, less the 0.01 eV that the coupling takes from the gap in r²SCAN on this structure."]}, "run_times": {"this_property": ["HSE06 single point with band energies (38 atoms, 30 k-points, bands at 10 k-points): 53 s on 32 vCPUs (AMD EPYC).", "r²SCAN+SOC single point with band energies (38 atoms, 24 k-points, with a search for the band edges over many further k-points): 44 s on 16 vCPUs (AMD EPYC).", "Together these used 40 vCPU-minutes.", "Of these, the runs added for a study of the band edges with spin–orbit coupling (methods run: r²SCAN+SOC) used 12 vCPU-minutes.", "A calculation may also rest on runs that weren't added for it."]}}